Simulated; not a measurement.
{"formula": "Ca5(BO3)3F", "space_group": "Cm", "property": "the gap and the moments in a hybrid functional", "method": {"name": "a hybrid functional, starting from the crystal as relaxed in r²SCAN", "program": "dft", "settings": {"hybrid": "B3LYP"}, "run_in": "B3LYP", "as_run": ["The DFT code calculated the crystal as relaxed in r²SCAN, with no atom moved, in B3LYP, which has 20% exact exchange at every range, with parameters fitted to molecules."], "in_general": "Bands and any moments are made self-consistent in the hybrid from the ground state's magnetic order, with atoms held and without spin–orbit coupling. The less a crystal screens, the more exact exchange it needs. In our tests against 125 nonmagnetic solids' measured gaps, HSE06 was mostly nearer where PBE0 gave under 5 eV, which averaged 0.5 too wide. PBE0 was nearer above. Beyond 6.5 eV both fell short. The DFT code gives the levels and the moments, and our own scripts find the band edges among them."}, "notes": ["The DFT code calculated the crystal as relaxed in r²SCAN, with no atom moved, in B3LYP, which has 20% exact exchange at every range, with parameters fitted to molecules."], "structure": {"cell": {"a": 8.122, "b": 16.041, "c": 3.534, "beta": 100.77}, "sites": [["Ca", "2a", 0, 0, 0], ["Ca", "4b", 0.112, 0.3824, 0.2933], ["Ca", "4b", 0.235, 0.1783, 0.6357], ["B", "2a", 0.3542, 0, 0.6758], ["B", "4b", 0.4194, 0.304, 0.0495], ["O", "2a", 0.1822, 0, 0.5869], ["O", "4b", 0.0569, 0.1453, 0.06], ["O", "4b", 0.2639, 0.3272, 0.8476], ["O", "4b", 0.4321, 0.2282, 0.2368], ["O", "4b", 0.4413, 0.0742, 0.7212], ["F", "2a", 0.7952, 0, 0.3928]], "relaxed_in": "r²SCAN", "starting_structure": "a measured one from the Crystallography Open Database"}, "values": {"band_gap_by_B3LYP_in_eV": 6.39}, "notes_on_the_results": {"notes": ["Band gap (B3LYP): 6.39 eV, direct, at Γ. r²SCAN's own gap is 4.91 eV, and direct."]}, "run_times": {"this_calculation": ["B3LYP single point with band energies (18 atoms, 24 k-points, bands at 4 k-points): 26 s on 16 vCPUs (Intel Xeon)."]}}